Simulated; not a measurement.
{"formula": "Sc3FeAl3Si2", "space_group": "P-62m", "property": "altermagnetism and spin splitting", "method": {"name": "r²SCAN", "program": "dft", "known_error": "Its classing of a given order agreed with a second analysis for all 137 antiferromagnets in our tests, so it is as sure as the calculated order and structure."}, "notes": ["The remaining notes are on the crystal's structure and ground state.", "r²SCAN can give a metal moments that are too large, or that the real one lacks, and can choose the wrong order."], "values": {"is_altermagnet": false, "largest_spin_moment_within_a_sphere_μB": 1.71}, "structure": {"cell": {"a": 6.581, "c": 3.992}, "sites": [["Sc", "3f", 0.4143, 0, 0], ["Fe", "1a", 0, 0, 0], ["Al", "3g", 0.7647, 0, 0.5], ["Si", "2d", "1/3", "2/3", 0.5]], "relaxed_in": "r²SCAN", "starting_structure": "a calculated one from the Open Quantum Materials Database"}, "ground_state": {"method": "r²SCAN", "program": "dft", "energy_above_hull_meV_per_atom": 0, "magnetic_order": "antiferromagnetic"}, "notes_on_the_results": {"notes": ["In the calculated order, spins are opposed in all of the Fe–Fe pairs at 3.99 Å. The real crystal's pattern can be another.", "It isn't an altermagnet, since a translation takes one spin's atoms to the other's, which makes the two spins' bands the same at every k-point. None of the orders that were searched is one."]}}